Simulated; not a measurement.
{"formula": "CsF", "space_group": "Fm-3m", "property": "the gap and the moments in a hybrid functional", "method": {"name": "a hybrid functional, starting from the crystal as relaxed in r²SCAN", "program": "dft", "settings": {"hybrid": "r2SCAN0"}, "run_in": "r²SCAN0", "as_run": ["The DFT code calculated the crystal as relaxed in r²SCAN, with no atom moved, in r²SCAN0, which has 25% exact exchange at every range, with the rest of exchange and correlation from r²SCAN."], "in_general": "Bands and any moments are made self-consistent in the hybrid from the ground state's magnetic order, with atoms held and without spin–orbit coupling. The less a crystal screens, the more exact exchange it needs. In our tests against 125 nonmagnetic solids' measured gaps, HSE06 was mostly nearer where PBE0 gave under 5 eV, which averaged 0.5 too wide. PBE0 was nearer above. Beyond 6.5 eV both fell short. The DFT code gives the levels and the moments, and our own scripts find the band edges among them."}, "notes": ["The DFT code calculated the crystal as relaxed in r²SCAN, with no atom moved, in r²SCAN0, which has 25% exact exchange at every range, with the rest of exchange and correlation from r²SCAN."], "structure": {"cell": {"a": 6.012}, "sites": [["Cs", "4a", 0, 0, 0], ["F", "4b", 0.5, 0.5, 0.5]], "relaxed_in": "r²SCAN", "starting_structure": "a measured one from the Crystallography Open Database"}, "values": {"band_gap_by_r²SCAN0_in_eV": 8.41}, "notes_on_the_results": {"notes": ["Band gap (r²SCAN0): 8.41 eV, indirect, from X to Γ. The least direct gap is 8.57 eV, at X. r²SCAN's own gap is 6.14 eV, and its least direct gap is 6.23 eV."]}, "run_times": {"this_calculation": ["r²SCAN0 single point with band energies (2 atoms, 5×5×5 k-mesh, bands at 2 k-points): 6 s on 16 vCPUs (Intel Xeon)."]}}